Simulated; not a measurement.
{"formula": "Ti3SiC2", "space_group": "P6_3/mmc", "property": "the thermal expansion, the Grüneisen parameter, and the volume and bulk modulus when warm", "method": {"name": "quasi-harmonic phonons, starting from the crystal as relaxed in r²SCAN", "program": "The DFT code; the learned potential PET-OMAD; the learned potential PET-MAD; the learned potential PET-OMat", "settings": {"functional": "r2SCAN", "axes": true}, "run_in": "r²SCAN", "by_quantity": ["bulk modulus: r²SCAN, Reuss's bound at 300 K", "Grüneisen parameter: r²SCAN, quasi-harmonic to first order, at 300 K", "heat capacity: r²SCAN, quasi-harmonic to first order, at constant pressure, with the electrons' part, if any, at 300 K", "linear thermal expansion: r²SCAN, quasi-harmonic to first order, at 300 K; a mean over directions", "mean linear thermal expansion: r²SCAN, quasi-harmonic to first order; a mean over directions"], "in_general": "Phonons at a few wavevectors are calculated with the crystal pulled and pushed, after relaxing it in the chosen functional. Grüneisen's relation gives the expansion, at the volume of 0 K. Further anharmonicity and magnetic disorder are left out. For 50 simple crystals at 300 K, PBEsol and r²SCAN were typically 5–10% off measurement, and one time in ten a quarter off (Adachi, 2009; Corruccini and Gniewek, 1961; others). The DFT code gives the forces and stresses. Our own scripts take the compliance and the phonons by finite differences, and sum over the modes. Learned potentials, on structures that they relaxed, usually guide the choice of wavevectors and swelling.", "caveats": ["Learned potentials only chose its wavevectors and screened its stability.", "This first-order formula was chosen here over the full quasi-harmonic one because it matched measured expansions better, and this crystal may have been among those compared."]}, "caution": "Some of these results are doubtful; see the notes after them.", "values": {"mean_linear_thermal_expansion_at_300_K_by_r²SCAN_in_10⁻⁶/K": 7.1, "mean_linear_thermal_expansion_from_300_to_1000_K_by_r²SCAN_in_10⁻⁶/K": 8.5, "mean_Grüneisen_parameter_at_300_K_by_r²SCAN": 1.55, "thermal_pressure_coefficient_at_300_K_by_r²SCAN_in_MPa/K": 4.0, "Reuss_bulk_modulus_at_300_K_by_r²SCAN_in_GPa": "185.8 (and 192.9 at 0 K without vibrations)", "heat_capacity_at_constant_pressure_at_300_K_by_r²SCAN_in_J/(K·mol_of_atoms)": 18.9, "volume_at_300_K_with_vibrations_by_r²SCAN_in_Å³_per_atom": "12.13 (and 12.01 without them)", "mean_linear_thermal_expansion_at_300_K_in_the_full_quasi-harmonic_approximation_by_r²SCAN_in_10⁻⁶/K": 7.3, "share_of_the_positive_part_of_the_expansion_at_300_K_that_modes_with_a_negative_Grüneisen_parameter_cancel_by_r²SCAN_in_%": 0, "thermal_expansion_along_a_at_300_K_by_r²SCAN_in_10⁻⁶/K": 6.8, "thermal_expansion_along_b_at_300_K_by_r²SCAN_in_10⁻⁶/K": 6.8, "thermal_expansion_along_c_at_300_K_by_r²SCAN_in_10⁻⁶/K": 7.6, "lowest_thermal_expansion_in_any_direction_at_300_K_by_r²SCAN_in_10⁻⁶/K": 6.8, "highest_thermal_expansion_in_any_direction_at_300_K_by_r²SCAN_in_10⁻⁶/K": 7.6}, "structure": {"cell": {"a": 3.067, "c": 17.68}, "sites": [["Ti", "2a", 0, 0, 0], ["Ti", "4f", "1/3", "2/3", 0.1349], ["Si", "2b", 0, 0, 0.25], ["C", "4f", "1/3", "2/3", 0.5725]], "relaxed_in": "r²SCAN", "starting_structure": "a measured one from the Crystallography Open Database"}, "notes_on_the_results": {"notes": ["Thermal expansion, quasi-harmonic to first order, in the DFT code with r²SCAN. The phonons are frozen waves at 4 special wavevectors, in supercells of up to 48 atoms, with the crystal pulled and pushed by up to 0.8%. As a check, a set that samples the zone more coarsely (2 special wavevectors, in supercells of up to 48 atoms) gives a mean coefficient of 7.0 × 10⁻⁶/K and a mean Grüneisen parameter of 1.55. Along an axis the two sets differ by up to 0.6. Both sets were chosen by the learned potentials PET-OMAD and PET-OMat, which give 7.3 and 7.1 × 10⁻⁶/K for the mean coefficient, on structures that the potentials relaxed and DFT didn't.", "At 300 K the mean linear coefficient is 7.1 × 10⁻⁶/K: 6.8 across c and 7.6 along c. The mean coefficient is 2.7 at 100 K, 5.6 at 200 K, 7.9 at 400 K, 8.3 at 500 K, 8.7 at 700 K, 9.0 at 1000 K and 9.1 at 1300 K, and averages 8.5 from 300 to 1000 K. The modes and the stiffness are kept as at 0 K, so a real crystal's coefficient usually rises further when hot.", "At 300 K the coefficient is the mean Grüneisen parameter, 1.55, times the heat capacity, 2.58 J/(K cm³), over three times the bulk modulus, 188.3 GPa by Reuss's bound, all at the volume that zero-point motion gives at 0 K. The first two multiply to the thermal pressure coefficient, by which the pressure rises at fixed volume: 4.00 MPa/K. The full quasi-harmonic approximation, which lets the crystal soften as it swells and here, as a simplification, takes each frequency as a straight line in the strain, gives 7.3 × 10⁻⁶/K, which is no surer.", "The lowest third of the modes, at 203 cm⁻¹ on average and with 63% of their kinetic energy on Ti, have a Grüneisen parameter of 1.85, and add 3.4 × 10⁻⁶/K to the mean coefficient. For the middle third (337 cm⁻¹, 82% on Ti) those are 1.48 and 2.4, and for the highest (619 cm⁻¹, 95% on C) 1.17 and 1.2. In the coarser set of wavevectors the parameters differ from these by up to 0.03, and the frequencies by up to 1%. No mode at these wavevectors has a negative Grüneisen parameter.", "If the cell were held, the thermal pressure would grow by 3.93 across c and 4.15 along c, in MPa/K. The compliances that turn that into strain, at the volume of 0 K, are S₁₁ + S₁₂ = 2.45, S₁₃ = −0.67 and S₃₃ = 3.10 per TPa.", "Zero-point motion changes the static crystal's volume by +0.69%, and warming to 300 K by a further +0.35%, which makes 12.13 Å³ per atom. That takes the bulk modulus from the static crystal's 192.9 GPa to 185.8. The heat capacity at 300 K is 18.8 J/(K·mol of atoms) at constant volume, and 18.9 at constant pressure. Of each, 0.2 is the electrons'.", "The calculated modes' frequencies follow, in cm⁻¹ at the volume of 0 K, with each one's Grüneisen parameter under an even pressure in brackets. At A, which stands for 6.2% of the zone: 4 × 55 (1.84), 2 × 83 (1.62), 4 × 159 (1.67), 4 × 215 (2.08), 2 × 245 (1.28), 4 × 273 (1.47), 2 × 360 (1.77), 2 × 425 (1.67), 2 × 562 (1.21), 4 × 609 (1.20), 4 × 612 (1.13), 2 × 676 (1.04). At q = (1/4, 0, 1/2), which stands for 37.5% of the zone: 2 × 125 (1.44), 2 × 137 (1.77), 2 × 196 (1.69), 2 × 198 (1.41), 2 × 232 (1.70), 2 × 235 (1.79), 2 × 272 (1.23), 2 × 288 (1.41), 2 × 296 (1.58), 2 × 321 (1.51), 2 × 372 (1.70), 2 × 400 (1.63), 2 × 572 (1.25), 2 × 601 (1.21), 2 × 612 (1.20), 2 × 613 (1.18), 2 × 634 (1.11), 2 × 659 (1.11). At L, which stands for 18.8% of the zone: 2 × 134 (2.49), 2 × 144 (2.60), 2 × 259 (1.71), 2 × 270 (1.60), 2 × 273 (1.93), 2 × 283 (1.07), 2 × 296 (1.11), 2 × 306 (1.74), 2 × 331 (1.32), 2 × 357 (1.31), 2 × 377 (1.70), 2 × 412 (1.52), 2 × 578 (1.18), 2 × 590 (1.25), 2 × 599 (1.23), 2 × 608 (1.22), 2 × 652 (1.13), 2 × 699 (1.09). At q = (1/4, 1/4, 1/2), which stands for 37.5% of the zone: 2 × 125 (4.16), 2 × 139 (1.78), 2 × 263 (1.89), 2 × 269 (1.25), 2 × 279 (1.45), 2 × 295 (1.52), 2 × 298 (1.50), 2 × 318 (1.29), 2 × 330 (1.17), 2 × 366 (1.34), 2 × 370 (1.52), 2 × 387 (1.85), 2 × 577 (1.23), 2 × 586 (1.17), 2 × 617 (1.20), 2 × 631 (1.14), 2 × 650 (1.12), 2 × 675 (1.13). Here q is in the reciprocal axes of the conventional cell.", "In DFT the crystal is stable at the wavevectors that were calculated, near the volume that zero-point motion gives it. The electrons are smeared by 0.25 eV, which can hide an instability that comes from states near the Fermi level. The crystal is stable throughout the zone in the learned potentials PET-OMAD and PET-OMat, on structures that the potentials relaxed and DFT didn't. But in the learned potential PET-MAD, which relaxes the structure in place of DFT, the crystal has an imaginary mode of 44i cm⁻¹ at rest or under a slight strain. None of the distortions that DFT tried, frozen in with nothing relaxed, lowers its energy noticeably. If it has a very soft mode after all, DFT's wavevectors miss what that adds. In a metal the axes are much less sure than their mean. Left out are defects, melting and other changes of phase, and any anharmonicity beyond the modes' shift with strain."], "on_the_method": {"caveats": ["The crystal is stable throughout the zone in the learned potentials PET-OMAD and PET-OMat, on structures that the potentials relaxed and DFT didn't. But in the learned potential PET-MAD, which relaxes the structure in place of DFT, the crystal has an imaginary mode of 44i cm⁻¹ at rest or under a slight strain."]}}, "run_times": {"this_calculation": ["The learned potential PET-OMAD, relaxation, and quasi-harmonic phonons in supercells (12-atom unit cell): 2.6 min on 4 vCPUs (Intel Xeon).", "The learned potential PET-MAD, relaxation, and quasi-harmonic phonons in supercells (12-atom unit cell): 3.5 min on 4 vCPUs (Intel Xeon).", "The learned potential PET-OMat, relaxation, and quasi-harmonic phonons in supercells (12-atom unit cell): 2.3 min on 4 vCPUs (Intel Xeon).", "The learned potential PET-MAD, search for soft phonons and shears in small supercells, with nothing relaxed (12-atom unit cell, 4 irreducible q-points): 26 s on 4 vCPUs (Intel Xeon).", "The learned potential PET-OMat, search for soft phonons and shears in small supercells, with nothing relaxed (12-atom unit cell, 4 irreducible q-points): 22 s on 4 vCPUs (Intel Xeon).", "r²SCAN single point, 87 runs: from 7 s (12 atoms, 768 k-points) to 1.7 min (48 atoms, 54 k-points) on 16 vCPUs, summing to 60 min.", "r²SCAN single point, 14 runs (12 atoms, 588 k-points): 6 to 8 s each on 4 vCPUs (AMD EPYC), summing to 1.7 min.", "Together these used 17 vCPU-hours."]}}